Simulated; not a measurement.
{"formula": "Na5CeO5", "space_group": "C2/m", "property": "relaxed structure and formation energy", "method": {"name": "r²SCAN", "program": "dft", "known_error": "On oxides and halides in our tests, it missed measured formation enthalpies by 0.07 eV per atom and volumes by 1% on average. Its competing phases and elements may have used any of our builds. Put on one zero, their energies agreed within 0.13 meV per atom in nine of ten, but about one magnetic run in fifty ended in another state."}, "notes": ["A learned potential took the relaxation's first steps, and DFT finished it. No distortion of lower symmetry was looked for, except any that an order of spins or orbitals brings, so the crystal may be unstable against one.", "The hull is built from a list of measured and predicted phases of these elements, in the same method. Most of those were relaxed by a learned potential and then loosely by DFT, which in a few left the potential's cell as it was.", "The states at the Fermi level are averaged over about 0.1 eV.", "A label such as Na1 counts that element's sites, in the structure's order.", "The formation energy is relative to bcc Na, fcc Ce and O₂ molecules.", "Our list of phases has no other structure of this formula, so none was compared.", "r²SCAN leaves the 4f electron of trivalent Ce at the Fermi level, which can make an insulator a metal. A partly filled 4f shell has several states in r²SCAN, and a calculation can end in one that is up to 0.1 eV per atom above the lowest.", "Without a U, r²SCAN can turn an insulating oxide or halide with moments into a metal.", "r²SCAN can give a metal moments that are too large, or that the real one lacks, and can choose the wrong order."], "caution": "Some of these results are doubtful; see the notes after them.", "structure": {"cell": {"a": 10.963, "b": 4.642, "c": 6.612, "beta": 108.51}, "sites": [["Na", "2a", 0, 0, 0], ["Na", "4i", 0.3039, 0, 0.1715], ["Na", "4i", 0.3205, 0, 0.6433], ["Ce", "2c", 0, 0, 0.5], ["O", "2d", 0, 0.5, 0.5], ["O", "4i", 0.1423, 0, 0.3324], ["O", "4i", 0.1536, 0, 0.8152]], "relaxed_in": "r²SCAN", "before_relaxation": {"source": "a calculated one from the Alexandria database", "space_group": "C2/m", "cell": {"a": 11.137, "b": 4.678, "c": 6.695, "beta": 108.43}, "sites": [["Na", "2a", 0, 0, 0], ["Na", "4i", 0.3025, 0, 0.1701], ["Na", "4i", 0.3198, 0, 0.6422], ["Ce", "2c", 0, 0, 0.5], ["O", "2d", 0, 0.5, 0.5], ["O", "4i", 0.1406, 0, 0.333], ["O", "4i", 0.1529, 0, 0.8122]]}}, "values": {"formation_energy_eV_per_atom": -2.012, "energy_above_hull_meV_per_atom": 33, "cohesive_energy_eV_per_atom": 4.15, "band_gap_eV": 0.0, "states_at_fermi_level_per_eV_per_atom": 0.5, "unenhanced_sommerfeld_coefficient_mJ_per_K2_per_mol_of_atoms": 1.19, "density_g_per_cm3": 3.49, "volume_Å3_per_atom": 14.5, "magnetic_order": "ferromagnetic", "kind_of_order_is_decided_in_this_method": false, "net_moment_μB_per_formula_unit": 1.0, "dimensions_of_bonding": 3, "is_polar": false, "nearest_neighbours_Å": {"Ce–O": 2.18, "Na–O": 2.26}, "neighbours": {"Na1": "4 O (2 at 2.26 and 2 at 2.37 Å) [NaO₄ square, angles 83 to 97°]", "Na2 and Na3": "5 O at 2.34 to 2.52 Å [distorted NaO₅ square pyramid]", "Ce": "6 O (2 at 2.18, 2 at 2.23 and 2 at 2.32 Å) [CeO₆ octahedron]", "O1": "2 Ce at 2.32 Å and 4 Na (2 at 2.44 and 2 at 2.52 Å)", "O2 and O3": "1 Ce at 2.18 to 2.23 Å and 5 Na at 2.26 to 2.44 Å"}, "shortest_distances_of_other_pairs_Å": {"Na–Na": 3.07, "Na–Ce": 3.31}, "lowest_mixture_of_other_formulas": [{"formula": "Na2CeO3", "space_group": "C2/c", "share_of_atoms": 0.545, "formation_energy_eV_per_atom": -2.673, "structure_is_from": "the Materials Project"}, {"formula": "Na2O", "space_group": "Fm-3m", "share_of_atoms": 0.273, "formation_energy_eV_per_atom": -1.356, "structure_is_from": "the Materials Project"}, {"formula": "Na2O2", "space_group": "P-62m", "share_of_atoms": 0.182, "formation_energy_eV_per_atom": -1.196, "structure_is_from": "the Materials Project"}], "energy_above_that_mixture_meV_per_atom": 33}, "notes_on_the_results": {"notes": ["Through its 4 O, Na1 shares edges with 2 Na and 2 Ce, and corners with 12 Na (Na–O–Na 97 to 177°). Through its 5 O, Na2 shares edges with 6 Na and 2 Ce, and corners with 7 Na (Na–O–Na 94 to 180°) and 2 Ce. Through its 5 O, Na3 shares edges with 5 Na and 3 Ce, and corners with 9 Na (Na–O–Na 94 to 180°). Through its 6 O, Ce shares edges with 12 Na, and corners with 4 Na and 2 Ce (Ce–O–Ce 180°).", "The relaxed crystal is itself among the listed phases, one from Alexandria.", "The magnetic order is undecided, since the lowest states are too close to rank with confidence.", "Its Fermi level lies about 0.2 eV below a gap of about 2.3 eV, with 1 hole between them for every 11 atoms."]}, "run_times": {"relaxation_and_ground_state": ["The learned potential PET-MAD, first guess at the structure, which DFT may not use (11 atoms): 10 s on 4 vCPUs (AMD EPYC).", "r²SCAN single point, 8 runs (11 atoms): from 13 s (60 k-points, spin-polarised) to 37 s (135 k-points, spin-polarised, light settings) on 4 vCPUs, summing to 2.7 min.", "r²SCAN single point, 23 runs (spin-polarised): from 7 s (22 atoms, 60 k-points, light settings) to 86 s (22 atoms, 288 k-points) on 16 vCPUs, summing to 7.1 min.", "r²SCAN relaxation, 2 runs (spin-polarised): 21 s (11 atoms, 240 k-points, 5 steps) and 47 s (22 atoms, 288 k-points, 4 steps) on 16 vCPUs.", "r²SCAN single point with band energies, 2 runs (11 atoms, 576 k-points, spin-polarised): 28 s (bands at 69 k-points) and 31 s (bands at 424 k-points) on 16 vCPUs (Intel Xeon).", "Together these used 2.7 vCPU-hours."]}}